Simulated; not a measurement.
{"subject": "Segregation of W in place of Ni to the Σ5 (310)[001] symmetric tilt boundary of NiAl (CsCl type)", "series": ["Guests in place of Ni at the Σ5 (310)[001] symmetric tilt boundary of NiAl (CsCl type), in which the guest changes", "W in place of Ni at the grain boundaries of NiAl (CsCl type), in which the boundary changes"], "method": "Plane-wave PAW r²SCAN, at a cutoff of 480 eV, with no spin–orbit coupling, zero-point energy or entropy. The periodic cell has 168 sites and one guest for every 0.78 nm² of the boundary, 8.6 Å from its images. Its size is fixed, and its second boundary, whose atoms are held, is 13.1 Å away. The learned potential PET-MAD proposed forms at the boundary from 33 starts. r²SCAN relaxed 4 of those forms, mostly the likeliest to be lowest. The perfect crystal, in a cell of 128 sites, was searched likewise. Throughout, the perfect crystal included, the guest replaces one Ni atom. It may prefer another sort of site, which isn't compared here. A guest beside a vacancy wasn't tried, and a large one may lie lower there. Relaxations ran to 0.015 eV/Å, looser than the program's default, on 5 k-points with a Gaussian smearing of 0.25 eV. Each energy is a single point on 28 k-points, at a smearing of 0.15 eV, with a search for lower electronic states, extrapolated to no smearing. In those the program solves a few k-points and interpolates to the rest, which isn't its default, and the search's trials take a coarser mesh. The other cells' meshes are about as dense. The other methods are such single points on r²SCAN's lowest structures, scaled to their own volume of NiAl: PBEsol (360 eV, lengths × 0.9993) and RPBE (360 eV, lengths × 1.0186). Neighbours are an element's atoms up to 1.25 times as far as its nearest. A Bader charge is left out where the program warned that the basins are ill-defined. A segregation energy is a form's energy less that of the guest's lowest form in the perfect crystal, so a negative one means that the boundary binds it. The perfect crystal's lowest form was also relaxed in r²SCAN in a cell of 432 sites. That changes its lowest energy by -0.12 eV in r²SCAN, and the segregation energies count from there. PBEsol and RPBE take r²SCAN's change. Whether the guest would dissolve or precipitate isn't tested.", "known_errors": "In our tests on 6 cases in conducting compounds, twice the area moved the lowest segregation energy by 0.03 eV on average (3% of the mean size, and at most 0.05 eV), and the change in the work of separation by 0.02 eV on average (2% of the mean size, and at most 0.03 eV). Harder searches on other potentials found a form over 0.05 eV lower, in the bulk or at the boundary, in 1 of 20 random cases, and on the faces in 1 of 20. The wider cells were of NiAl, RuAl and TiN, the searches were in those, ZrN and TaN, and neither had a silicide or an antisite. ", "lab_check": "Too few measurements could be compared to pass or fail our segregation energies in conducting compounds. Against the only one, a loosely measured free energy in NiAl, r²SCAN bound the guest too strongly, by 438% of the measured size.", "clean_boundary": {"method": "r²SCAN", "crystal": "CsCl type", "sigma": 5, "disorientation_deg": 36.87, "energy_J_m2": 1.22, "excess_volume_A": 0.39, "work_of_separation_J_m2": 3.52, "roomiest_hole_radius_A": 2.18, "roomiest_hole_radius_in_the_bulk_A": 1.6, "repeat_in_coincidence_cells": 1, "found_by": "A search of 664 trials on interatomic potentials, ranked by the learned PET-MAD, varied the grains' slide, the boundary's number of atoms and its repeat, at the crystal's composition. r²SCAN relaxed the lowest candidates, and this is the lowest of those that ended soundly, or the simplest that ties with it."}, "in_the_perfect_crystal": [{"form": "in place of Ni", "r²SCAN": {"site_without_the_guest": {"neighbours": "8 Al at a mean 2.48 Å and 6 Ni at a mean 2.86 Å", "Voronoi_volume_A3": 11.7}, "guest_to_neighbours_A": {"Al": [2.56, 2.56, 2.56, 2.56, 2.56, 2.56, 2.56, 2.56], "Ni": [2.89, 2.89, 2.89, 2.89, 2.9, 2.9]}, "guest_Voronoi_volume_A3": 12.7, "largest_move_of_the_host_A": 0.08, "guest_Bader_charge_e": -3.3, "guest_Hirshfeld_moment_muB": 0.0}, "PBEsol": {"guest_Hirshfeld_moment_muB": 0.0}, "RPBE": {"guest_Hirshfeld_moment_muB": 0.0}}], "at_the_boundary": [{"form": "in place of Ni, on the plane (the roomiest site)", "such_places_per_nm2": 3.86, "r²SCAN": {"site_without_the_guest": {"neighbours": "8 Al at a mean 2.55 Å and 6 Ni at a mean 3.01 Å", "Voronoi_volume_A3": 13.4}, "guest_to_neighbours_A": {"Al": [2.62, 2.62, 2.62, 2.63, 2.75, 2.75, 2.75, 2.75], "Ni": [2.73, 2.74, 2.93, 2.93, 3.15, 3.15]}, "guest_Voronoi_volume_A3": 14.5, "largest_move_of_the_host_A": 0.2, "guest_Hirshfeld_moment_muB": 0.0, "segregation_energy_eV": -1.34}, "PBEsol": {"guest_Hirshfeld_moment_muB": 0.0}, "RPBE": {"guest_Hirshfeld_moment_muB": 0.0}}, {"form": "in place of Ni, 1.2 Å from the plane", "such_places_per_nm2": 7.71, "r²SCAN": {"site_without_the_guest": {"neighbours": "5 Ni at a mean 2.71 Å and 6 Al at a mean 2.48 Å", "Voronoi_volume_A3": 12.6}, "guest_off_that_site_A": 0.46, "guest_to_neighbours_A": {"Ni": [2.31, 2.77], "Al": [2.59, 2.6, 2.72, 2.72, 2.73, 2.73]}, "guest_Voronoi_volume_A3": 14.5, "largest_move_of_the_host_A": 0.38, "guest_Hirshfeld_moment_muB": 0.0, "segregation_energy_eV": -0.45}}, {"form": "in place of Ni, 2.0 Å from the plane", "such_places_per_nm2": 7.71, "r²SCAN": {"site_without_the_guest": {"neighbours": "8 Al at a mean 2.51 Å and 5 Ni at a mean 2.86 Å", "Voronoi_volume_A3": 12.3}, "guest_to_neighbours_A": {"Al": [2.53, 2.53, 2.62, 2.62, 2.62, 2.63, 2.67, 2.67], "Ni": [2.82, 2.94, 2.94, 3.0, 3.08]}, "guest_Voronoi_volume_A3": 14.0, "largest_move_of_the_host_A": 0.22, "guest_Hirshfeld_moment_muB": 0.0, "segregation_energy_eV": -0.44}}, {"form": "in place of Ni, 3.0 Å from the plane (the tightest site)", "such_places_per_nm2": 7.71, "r²SCAN": {"site_without_the_guest": {"neighbours": "8 Al at a mean 2.47 Å and 6 Ni at a mean 2.89 Å", "Voronoi_volume_A3": 11.7}, "guest_to_neighbours_A": {"Al": [2.52, 2.52, 2.54, 2.54, 2.61, 2.61, 2.62, 2.62], "Ni": [2.71, 2.92, 2.92, 2.95, 3.01, 3.04]}, "guest_Voronoi_volume_A3": 12.9, "largest_move_of_the_host_A": 0.23, "guest_Bader_charge_e": -3.33, "guest_Hirshfeld_moment_muB": 0.0, "segregation_energy_eV": -0.08}}], "lowest_form": {"segregation_energy_eV": {"r²SCAN": -1.34, "PBEsol": -1.22, "RPBE": -1.05}, "agreement": "The methods agree on the sign. In r²SCAN, PBEsol and RPBE the boundary binds the guest. They span 0.29 eV, or 22% of the largest."}, "cohesion": {"method": "The cell is parted at the weakest cut that was found for the clean boundary (others may be as weak) by 13 Å of vacuum, with a dipole correction, and relaxed. The change in the work of separation is the guest's energy on the faces less that in its lowest form at the boundary (Rice and Wang's measure), so a positive one strengthens it and a negative one embrittles it. This is ideal brittle parting, with no plasticity, and it matters only as far as the guest gathers there. r²SCAN relaxed 4 of the potential's forms on the faces.", "lab_check": "Too few measurements could be compared to pass or fail our changes to cohesion in conducting compounds. r²SCAN had the right sign for 0 of 2 guests that mechanical tests find to strengthen NiAl's boundaries, or for 2 of 2 with the guest left where the cut finds it. No other compound was checked.", "doubts": ["Some of these results are doubtful; see the notes after them."], "with_the_guest_in_its_lowest_form_on_or_just_under_either_face": {"form": "in place of Ni, 1.5 Å beneath the outermost plane of a face that ends in Al and Ni", "r²SCAN": {"site_without_the_guest": {"neighbours": "8 Al at a mean 2.50 Å and 5 Ni at a mean 2.90 Å", "Voronoi_volume_A3": 12.4}, "guest_to_neighbours_A": {"Al": [2.53, 2.53, 2.57, 2.57, 2.62, 2.62, 2.64, 2.64], "Ni": [2.89, 2.94, 2.95, 2.95, 3.07]}, "guest_Voronoi_volume_A3": 13.8, "largest_move_of_the_host_A": 0.17, "guest_Bader_charge_e": -3.3, "guest_Hirshfeld_moment_muB": 0.0, "change_in_work_function_eV": -0.03, "segregation_energy_eV": -0.74}, "PBEsol": {"guest_Hirshfeld_moment_muB": 0.0}, "RPBE": {"guest_Hirshfeld_moment_muB": 0.0}, "change_in_work_of_separation_eV_per_guest": {"r²SCAN": 0.59, "PBEsol": 0.53, "RPBE": 0.45}, "at_this_coverage": {"r²SCAN": {"J_m2": 0.12, "percent_of_the_clean_work": 3.5}}, "agreement": "The methods agree on the sign. In r²SCAN, PBEsol and RPBE it raises the work of separation of the boundary. They span 0.14 eV, or 24% of the largest."}, "with_the_guest_left_where_that_cut_finds_it": {"form": "in place of Ni, 1.5 Å beneath the outermost plane of a face that ends in Ni, though open to the vacuum", "r²SCAN": {"site_without_the_guest": {"neighbours": "6 Al at a mean 2.41 Å and 4 Ni at a mean 2.81 Å"}, "guest_to_neighbours_A": {"Al": [2.54, 2.54, 2.57, 2.57, 2.6, 2.6], "Ni": [2.85, 2.88, 2.88, 2.99]}, "largest_move_of_the_host_A": 0.23, "guest_Bader_charge_e": -2.29, "guest_Hirshfeld_moment_muB": 0.1, "change_in_work_function_eV": 0.03, "segregation_energy_eV": 0.14}, "PBEsol": {"guest_Hirshfeld_moment_muB": 0.0}, "RPBE": {"guest_Hirshfeld_moment_muB": 0.0}, "change_in_work_of_separation_eV_per_guest": {"r²SCAN": 1.48, "PBEsol": 1.4, "RPBE": 1.26}, "at_this_coverage": {"r²SCAN": {"J_m2": 0.3, "percent_of_the_clean_work": 8.7}}, "agreement": "The methods agree on the sign. In r²SCAN, PBEsol and RPBE it raises the work of this parting, which isn't the easiest. They span 0.22 eV, or 15% of the largest."}, "notes_on_the_results": {"doubts": ["In r²SCAN, on the faces, the cell without the guest is magnetic, which may be an artefact."]}}, "structure": {"about": "The lowest form at the boundary, relaxed in r²SCAN, in Å, from the guest outwards. The boundary is normal to z.", "cell": [[8.591, 0.0, 0.0], [0.0, 9.056, 0.0], [0.0, 0.0, 26.144]], "atoms": "W 0.00 0.00 0.00; Al 1.51 0.70 -2.02; Al -1.52 0.70 -2.02; Al -1.52 0.70 2.03; Al 1.52 0.70 2.03; Ni 0.00 2.46 -1.19; Ni 0.00 2.46 1.19; Al 1.43 -1.97 -1.28; Al -1.43 -1.97 1.28; Al 1.43 -1.97 1.28; Al -1.43 -1.97 -1.28; Ni 2.92 -0.23 0.00; Ni -2.92 -0.23 0.00; Ni 0.00 -1.05 -2.96; Ni 0.00 -1.05 2.97; Ni 2.88 2.54 -1.18; Ni -2.88 2.54 -1.18; Ni 2.88 2.54 1.18; Ni -2.88 2.54 1.18; Ni 0.00 1.62 -3.81; Ni 0.00 1.62 3.81; Ni 2.89 -1.11 -3.04; Ni 2.89 -1.11 3.04; Ni -2.90 -1.11 -3.04; Ni -2.89 -1.11 3.04; Ni 0.00 -3.90 -1.99; Ni 0.00 -3.90 2.00; Al 1.41 4.32 0.00; Al -1.41 4.32 0.00; Al 1.44 3.41 -2.92; Al -1.44 3.41 -2.92; Al 1.44 3.41 2.92; Al -1.44 3.41 2.92; Al 4.29 0.69 -1.92; Al 4.30 0.69 1.92; Al 4.30 -1.99 -1.28; Al -4.30 -1.99 1.28; Al 1.43 -0.18 -4.77; Al -1.43 -0.18 -4.77; Al 1.43 -0.18 4.77; Al -1.43 -0.18 4.77; Ni 2.89 1.61 -3.80; Ni 2.89 1.61 3.80; Ni -2.89 1.61 -3.80; Ni -2.89 1.61 3.80; Al 1.42 -2.93 -3.85; Al 1.42 -2.93 3.85; Al -1.43 -2.93 -3.85; Al -1.43 -2.93 3.85; Ni 2.84 -3.86 -1.98; Ni -2.84 -3.86 1.99; Ni -2.84 -3.86 -1.98; Ni 2.84 -3.86 1.99; Ni 0.00 -1.99 -5.66; Ni 0.00 -1.99 5.66; Al 4.30 4.36 0.00; Al 4.29 3.44 -2.91; Al 4.30 3.44 2.91; Al 1.43 2.50 -5.62; Al -1.44 2.50 -5.62; Al 1.43 2.50 5.63; Al -1.44 2.50 5.63; Ni 0.00 4.31 -4.73; Ni 0.00 4.31 4.73; Al 4.29 -0.18 -4.79; Al 4.29 -0.18 4.79; Al 4.29 -2.95 -3.86; Al 4.29 -2.95 3.86; Ni 0.00 0.71 -6.56; Ni 0.00 0.71 6.56; Ni 2.86 -2.00 -5.69; Ni 2.86 -2.00 5.69; Ni -2.87 -2.00 -5.69; Ni -2.86 -2.00 5.69; Ni 2.86 4.32 -4.74; Ni -2.86 4.32 -4.74; Ni 2.86 4.32 4.74; Ni -2.86 4.32 4.74; Ni 2.86 0.71 -6.57; Ni 2.86 0.71 6.57; Ni -2.86 0.71 -6.57; Ni -2.86 0.71 6.57; Al 4.29 2.51 -5.63; Al 4.29 2.51 5.63; Al 1.43 -1.08 -7.49; Al 1.43 -1.08 7.49; Al -1.43 -1.08 -7.49; Al -1.43 -1.08 7.49; Al 1.42 -3.82 -6.54; Al 1.42 -3.82 6.54; Al -1.43 -3.82 -6.54; Al -1.43 -3.82 6.54; Ni 0.00 3.41 -7.42; Ni 0.00 3.41 7.42; Al 1.43 1.60 -8.35; Al 1.43 1.61 8.35; Al -1.43 1.60 -8.35; Al -1.43 1.61 8.35; Ni 2.86 3.42 -7.42; Ni 2.86 3.42 7.42; Ni -2.86 3.42 7.42; Ni -2.86 3.42 -7.42; Al 4.29 -1.08 -7.49; Al 4.29 -1.08 7.49; Al 4.29 -3.83 -6.55; Al 4.29 -3.82 6.55; Ni 0.00 -2.91 -8.36; Ni 0.00 -2.91 8.36; Ni 2.86 -2.90 8.35; Ni 2.86 -2.91 -8.35; Ni -2.86 -2.90 8.35; Ni -2.86 -2.90 -8.35; Ni 0.00 -0.17 9.34; Ni 0.00 -0.17 -9.34; Al 4.29 1.61 -8.35; Al 4.29 1.61 8.35; Ni 2.86 -0.17 9.34; Ni 2.86 -0.17 -9.34; Ni -2.87 -0.17 9.34; Ni -2.87 -0.17 -9.34; Al 1.43 4.34 -9.23; Al 1.43 4.34 9.23; Al -1.43 4.34 -9.23; Al -1.43 4.34 9.23; Ni 0.00 2.49 10.11; Ni 0.00 2.48 -10.11; Al 1.43 -2.00 10.16; Al 1.43 -2.00 -10.16; Al -1.44 -2.00 10.16; Al -1.44 -2.00 -10.16; Ni 2.86 2.49 10.11; Ni 2.86 2.49 -10.11; Ni -2.87 2.49 10.11; Ni -2.87 2.49 -10.11; Al 4.29 4.34 -9.23; Al 4.29 4.34 9.23; Al 4.29 -2.00 -10.16; Al 4.29 -2.00 10.16; Al 1.43 0.72 11.22; Al 1.43 0.72 -11.22; Al -1.44 0.72 11.22; Al -1.44 0.72 -11.22; Ni 0.00 -3.77 11.07; Ni 0.00 -3.77 -11.07; Ni 0.00 -1.14 11.89; Ni 0.00 -1.14 -11.89; Al 4.29 0.72 11.22; Al 4.29 0.72 -11.22; Ni 2.86 -3.77 11.07; Ni 2.86 -3.77 -11.07; Ni -2.87 -3.77 -11.07; Ni -2.87 -3.77 11.07; Ni 2.86 -1.14 11.89; Ni 2.86 -1.14 -11.89; Ni -2.87 -1.14 11.89; Ni -2.87 -1.14 -11.89; Al 1.43 3.43 11.80; Al 1.43 3.43 -11.80; Al -1.44 3.43 11.80; Al -1.44 3.43 -11.80; Al 4.29 3.43 11.80; Al 4.29 3.43 -11.80; Ni 0.00 1.73 13.07; Al 1.43 -2.94 13.07; Al -1.44 -2.94 13.07; Ni 2.86 1.73 13.07; Ni -2.87 1.73 13.07; Al 4.29 -2.94 13.07"}, "run_times": ["relaxations with the learned potential PET-MAD, which propose the guest's sites, 3 runs (128 to 168 atoms): 82 to 306 s each on 16 vCPUs (AMD EPYC, Intel Xeon).", "r²SCAN relaxation, 9 runs (128 to 168 atoms): 71 to 529 s each on 8 vCPUs (AMD EPYC, Intel Xeon).", "r²SCAN single point, with a search for lower electronic states, in the DFT code, 6 runs (128 to 168 atoms): 30 to 82 s each on one H200.", "r²SCAN single point, with a search for lower electronic states, in the DFT code, 8 runs (128 to 432 atoms): 38 to 159 s each on one H100.", "PBEsol stresses of the perfect crystal, for its lattice, in the DFT code (2 atoms): 5 s on 16 vCPUs (AMD EPYC).", "PBEsol single point, with a search for lower electronic states, in the DFT code, 5 runs (128 to 168 atoms): 23 to 41 s each on one H200.", "PBEsol single point, with a search for lower electronic states, in the DFT code (128 atoms): 56 s on 16 vCPUs (AMD EPYC).", "RPBE stresses of the perfect crystal, for its lattice, in the DFT code (2 atoms): 7 s on 16 vCPUs (AMD EPYC).", "RPBE single point, with a search for lower electronic states, in the DFT code, 5 runs (128 to 168 atoms): 18 to 38 s each on one H200.", "RPBE single point, with a search for lower electronic states, in the DFT code (128 atoms): 88 s on 16 vCPUs (AMD EPYC).", "PBEsol single point, with a search for lower electronic states, in the DFT code (168 atoms): 27 s on one H100.", "r²SCAN relaxation, 5 runs (168 atoms): 23 to 37 s each on one H200.", "r²SCAN relaxation, 2 runs (168 to 432 atoms): 21 to 29 s each on one H100.", "RPBE single point, with a search for lower electronic states, in the DFT code (168 atoms): 40 s on one H100."]}